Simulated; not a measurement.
{"formula": "LaFeSi2", "space_group": "Cmcm", "property": "phonon-limited electrical resistivity", "method": {"name": "An attempt at harmonic phonons and their coupling to the electrons by linear response in r²SCAN, without spin–orbit coupling, and then at the Boltzmann equation, whose result our own script scales to the converged plasma energy", "program": "dft", "known_error": "In our tests it gave 0.35 to 1.6 times the measured resistivities of 37 compounds, and typically 0.85 times."}, "notes": ["The DFT code relaxed the crystal again in r²SCAN, where its volume is 3.0% smaller and its atoms move by up to 0.14 Å. Linear response gave its harmonic phonons and their coupling to the electrons, on a mesh that stands for a supercell 12 Å wide. The electrons' smearing of 0.4 eV, with which the phonons were calculated, can hide a weak charge-density wave. For the sums over the Fermi surface, the phonons and their coupling were interpolated onto a much denser mesh.", "The remaining notes are on the crystal's structure and ground state.", "r²SCAN puts the magnetic metals Cr, Fe and Co too low in energy beside many of their compounds, so one that has been made can seem unstable, most of all where that element is among its competing phases.", "r²SCAN can give a metal moments that are too large, or that the real one lacks, and can choose the wrong order."], "caution": "Some of these results are doubtful; see the notes after them.", "values": {"resistivity_300K_microohm_cm": null}, "structure": {"cell": {"a": 4.224, "b": 17.22, "c": 4.091}, "sites": [["La", "4c", 0, 0.1051, 0.25], ["Fe", "4c", 0, 0.7498, 0.25], ["Si", "4c", 0, 0.3158, 0.25], ["Si", "4c", 0, 0.4632, 0.25]], "relaxed_in": "r²SCAN", "starting_structure": "a calculated one from the Materials Project"}, "ground_state": {"method": "r²SCAN", "program": "dft", "energy_above_hull_meV_per_atom": 3, "magnetic_order": "antiferromagnetic"}, "notes_on_the_results": {"notes": ["No value is given. The ground state has moments, which a run in PBEsol didn't keep, and this calculation is of the crystal without them.", "The run's numbers follow all the same. They may be far off.", "By the Boltzmann equation, phonons give a perfect crystal 30.6 μΩ cm at 300 K, as the inverse of its mean conductivity. It is 57.8 along a, 24.8 along b and 24.8 along c.", "Carriers, in r²SCAN: a plasma energy of 3.04 eV, 0.44 states per eV per atom at the Fermi level, and a root mean square speed of 0.38 × 10⁶ m/s. The plasma energy is a root mean square over directions. It is 2.21 along a, 3.33 along b and 3.42 along c.", "Scattering: λ = 0.24, and λ_tr = 0.25 with each collision counted by how much it turns the current. Half of λ_tr comes from phonons under 23.2 meV. The lifetime, by Drude's formula, is 17.3 fs.", "In μΩ cm, the resistivity is 1207 λ_tr over the square of the plasma energy in eV, times 0.92 for how fully 300 K excites the phonons, and times 1.01 for the rest: the current favours the states that scatter least, and the bands change within kT of the Fermi level. With only the temperature and the phonons' excitation changed, as in Ziman's formula, it rises by 0.388% per K at 300 K, and falls to 3.62 μΩ cm at 77 K, where that formula errs high. Half of the resistivity at 77 K comes from phonons under 15.5 meV.", "The mean free path, weighted by the current, is 7.27 nm. A square wire 8 nm wide along c, the best of three directions at right angles, would have 42.7 μΩ cm, if its walls scatter every electron diffusely. Wires in other directions may differ: in our two tests on cubic metals, they gave up to 7% more in NiAl, and about twice as much in ReO₃.", "By Drude's formula, the resistivity is scaled from the plasma energy on the Fermi surface's mesh to the converged one. The mean free path isn't scaled, and its change with the mesh isn't given. With an eighth of the points on the mesh for the Fermi surface, the resistivity comes out within 1%, and the wire's differs by 1%. The full mesh's density of states is within 3% of the converged one. The phonons' own mesh wasn't refined. The phonons were calculated directly at none of the wavevectors that would double the primitive cell, so an instability there could be missed.", "The remaining notes are on the crystal's structure and ground state.", "In its magnetic order, a distortion strains the crystal by up to 0.8%, which is averaged out in the structure that is given."]}, "run_times": {"this_property": ["r²SCAN single point, 2 runs (8 atoms): 5 s (64 k-points) and 19 s (576 k-points) on 4 vCPUs (AMD EPYC).", "r²SCAN relaxation (8 atoms, 270 k-points, 6 steps): 12 s on 16 vCPUs (Intel Xeon).", "r²SCAN DFPT electron–phonon coupling with its ground state, Boltzmann resistivity and Eliashberg equations (8 atoms, 405 k-points, 15-point q-mesh, 7,680-point fine k- and q-mesh): 25 min on 60 vCPUs (Intel Xeon).", "Together these used 25 vCPU-hours."]}}